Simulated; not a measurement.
{"formula": "LiTaO2", "space_group": "P6_3/mmc", "property": "elastic stiffness", "method": {"name": "r²SCAN, from the stresses under strains of about 1% with the atoms relaxed, at 0 K", "program": "dft", "known_error": "In our tests of r²SCAN on semiconductors and insulators without moments, the bulk modulus was typically 6% from the measured one (167 crystals), and the shear modulus 4%, mostly too high (57)."}, "notes": ["The constants are the independent ones, in Voigt's notation, with x along a and y in the plane of a and b.", "The first three moduli are a polycrystal's, as Hill's means of Reuss's and Voigt's bounds, and they give the sound speeds and the Debye temperature. The hydrostatic bulk modulus is a single crystal's, in the limit of zero pressure. The minimum conductivity is Cahill's estimate of what vibrations alone would carry in the same solid fully disordered, at high temperature, and isn't the crystal's.", "An elastically stable crystal can still have unstable vibrations.", "The values leave out spin–orbit coupling.", "The remaining notes are on the crystal's structure and ground state.", "The gap in r²SCAN is typically 20 to 30% too narrow, by our tests.", "With spin–orbit coupling a gap in r²SCAN is usually too narrow, so it needn't be nearer the real one than the gap without."], "values": {"bulk_modulus_GPa": 176, "shear_modulus_GPa": 119, "young_modulus_GPa": 290, "poisson_ratio": 0.22, "elastically_stable": true, "elastic_constants_GPa": {"C11": 491, "C12": 124, "C13": 44.5, "C33": 267, "C44": 66.8}, "density_g_per_cm3": 9.63, "hydrostatic_bulk_modulus_GPa": 165, "bulk_modulus_bounds_GPa": [165, 186], "shear_modulus_bounds_GPa": [105, 133], "universal_anisotropy_index": 1.5, "bulk_over_shear_modulus": 1.48, "young_moduli_along_x_y_z_GPa": [456, 456, 261], "linear_compressibilities_along_x_y_z_per_TPa": [1.39, 1.39, 3.28], "longitudinal_sound_speed_km_per_s": 5.89, "transverse_sound_speed_km_per_s": 3.51, "mean_sound_speed_km_per_s": 3.88, "debye_temperature_K": 546, "minimum_lattice_thermal_conductivity_W_per_m_K": 1.6}, "structure": {"cell": {"a": 2.891, "c": 10.481}, "sites": [["Li", "2a", 0, 0, 0], ["Ta", "2c", "1/3", "2/3", 0.25], ["O", "4f", "1/3", "2/3", 0.6227]], "relaxed_in": "r²SCAN", "starting_structure": "a calculated one from the Alexandria database"}, "ground_state": {"method": "r²SCAN", "program": "dft", "energy_above_hull_meV_per_atom": 0, "magnetic_order": "none"}, "run_times": {"this_property": ["r²SCAN relaxation in a fixed cell for the elastic constants, 3 runs (8 atoms, 300 k-points): from 2 s (1 step) to 4 s (3 steps) on 4 vCPUs (AMD EPYC), summing to 10 s.", "r²SCAN relaxation in a fixed cell for the elastic constants, 2 runs (8 atoms, 300 k-points): 9 s (5 steps) and 11 s (8 steps) on 16 vCPUs (AMD EPYC).", "Together these used 6.0 vCPU-minutes."]}}